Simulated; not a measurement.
{"series": "Na through openings in monolayer 1H-NbS₂", "what_changes": "the opening", "about": "These values are gathered from the members' own records, and the series may have further members that aren't given here. A pair of members is compared in the methods that have both. The methods disagree on it if two put it in opposite orders, each by more than any stated margin, and it's otherwise too close to tell if one is within that margin. Signs are counted likewise. A percentage is null where the mean size is within the margin. Agreement between methods doesn't show that they're right.", "quantities": [{"quantity": "the barrier for one neutral atom to pass through, from where it lands on the upper face (0 where it falls into the opening; a low one can hide a deep trap, as it leaves out the energy to get away), in eV", "methods_and_checks": ["Plane-wave PAW DFT in our DFT code, on a neutral, free-standing sheet. r²SCAN+rVV10 (in TaS₂ and NbS₂, rev-vdW-DF2) relaxed the minima and paths, which the learned potential PET-MAD-S 1.6 proposed, and the other functionals are single points at its structures. The barriers are unchecked, as we found no measured one for a metal's passage through a known opening. Against related measurements, mostly on supported sheets or bulk crystals, r²SCAN+rVV10 missed two of our marks. Taking a top under the free atom's energy plus 0.3 eV as passable, it gave 4 of 5 reported outcomes (3 of them inferred with DFT's help), but not the only one that was blocked, Au at bilayer silica. For K on graphene it gave a binding 46% (0.46 eV) stronger, and a height just over 7% lower, than those on graphite, against marks of 25% and 7%. It met our marks on 6 bond lengths in graphene's holes (1.2% off on average; 4 are EXAFS fits of N-doped carbon powders) and on adatoms' sites and magnetism (5 of 6 right, but not Co's site). The search can miss a lower path or minimum. A second one, with other random starts and twice the effort, moved 5 of 58 random cases' barriers by over 0.1 eV: one down by 0.4 eV (53%), and four up by 8 to 14%. Another learned potential led DFT to a barrier over 0.1 eV lower in 2 of 27 (by 4 to 5%), and to such a deeper minimum in 1 of 28 (by 7% of its binding). Cells about twice as large moved 10 barriers by 0.05 eV on average (1.5% of their mean, but 45% of the smallest), and their binding energies by up to 7%, though the cases that depend most on the k-mesh weren't among them. In 4 cases VASP, on the same structures, differed by up to 0.02 eV in the barrier (at most 8%) and up to 0.13 eV in the binding energy (29% of that one)."], "members": [{"member": "no defect", "rev-vdW-DF2": 5.71, "r²SCAN+rVV10": 6.14, "RPBE": 5.56}, {"member": "one S vacancy in the upper face", "rev-vdW-DF2": 4.27, "r²SCAN+rVV10": 4.41, "RPBE": 4.14}, {"member": "two S vacancies, one in each face and as close as they can be", "note": "A trap lies on the path, out of which the atom has to climb about 3.3 eV in rev-vdW-DF2, more than the barrier from above.", "rev-vdW-DF2": 2.95, "r²SCAN+rVV10": 3.07, "RPBE": 2.84}], "agreement": {"margin": 0.1, "all methods": {"on_each_member's_sign": {"agree": 3, "disagree": 0}, "on_each_pair's_order": {"agree": 3, "disagree": 0}}, "r²SCAN+rVV10 against rev-vdW-DF2": {"on_each_member's_sign": {"agree": 3, "disagree": 0}, "on_each_pair's_order": {"agree": 3, "disagree": 0}, "mean_difference": 0.23, "mean_absolute_difference_as_percent_of_the_mean_size": 5.3, "mean_absolute_difference_in_changes_between_members_as_percent_of_their_mean_size": 11.2}, "RPBE against rev-vdW-DF2": {"on_each_member's_sign": {"agree": 3, "disagree": 0}, "on_each_pair's_order": {"agree": 3, "disagree": 0}, "mean_difference": -0.13, "mean_absolute_difference_as_percent_of_the_mean_size": 3.0, "mean_absolute_difference_in_changes_between_members_as_percent_of_their_mean_size": 1.4}}}, {"quantity": "the atom's binding energy in the deepest minimum that was found at the opening with the sheet's atoms in their places, from the free atom (positive where it binds), in eV", "methods_and_checks": ["Plane-wave PAW DFT in our DFT code, on a neutral, free-standing sheet. r²SCAN+rVV10 (in TaS₂ and NbS₂, rev-vdW-DF2) relaxed the minima and paths, which the learned potential PET-MAD-S 1.6 proposed, and the other functionals are single points at its structures. The barriers are unchecked, as we found no measured one for a metal's passage through a known opening. Against related measurements, mostly on supported sheets or bulk crystals, r²SCAN+rVV10 missed two of our marks. Taking a top under the free atom's energy plus 0.3 eV as passable, it gave 4 of 5 reported outcomes (3 of them inferred with DFT's help), but not the only one that was blocked, Au at bilayer silica. For K on graphene it gave a binding 46% (0.46 eV) stronger, and a height just over 7% lower, than those on graphite, against marks of 25% and 7%. It met our marks on 6 bond lengths in graphene's holes (1.2% off on average; 4 are EXAFS fits of N-doped carbon powders) and on adatoms' sites and magnetism (5 of 6 right, but not Co's site). The search can miss a lower path or minimum. A second one, with other random starts and twice the effort, moved 5 of 58 random cases' barriers by over 0.1 eV: one down by 0.4 eV (53%), and four up by 8 to 14%. Another learned potential led DFT to a barrier over 0.1 eV lower in 2 of 27 (by 4 to 5%), and to such a deeper minimum in 1 of 28 (by 7% of its binding). Cells about twice as large moved 10 barriers by 0.05 eV on average (1.5% of their mean, but 45% of the smallest), and their binding energies by up to 7%, though the cases that depend most on the k-mesh weren't among them. In 4 cases VASP, on the same structures, differed by up to 0.02 eV in the barrier (at most 8%) and up to 0.13 eV in the binding energy (29% of that one)."], "members": [{"member": "no defect", "rev-vdW-DF2": 3.19, "r²SCAN+rVV10": 3.23, "RPBE": 2.86}, {"member": "one S vacancy in the upper face", "note": "In rev-vdW-DF2 a minimum away from the opening lies 0.19 eV deeper.", "rev-vdW-DF2": 2.76, "r²SCAN+rVV10": 3.04, "RPBE": 2.51}, {"member": "two S vacancies, one in each face and as close as they can be", "note": "In rev-vdW-DF2 a minimum with an atom of the sheet out of its place lies 0.44 eV deeper.", "rev-vdW-DF2": 2.75, "r²SCAN+rVV10": 2.95, "RPBE": 2.49}], "agreement": {"margin": 0.1, "all methods": {"on_each_member's_sign": {"agree": 3, "disagree": 0}, "on_each_pair's_order": {"agree": 2, "disagree": 0, "too_close_to_tell": 1}}, "r²SCAN+rVV10 against rev-vdW-DF2": {"on_each_member's_sign": {"agree": 3, "disagree": 0}, "on_each_pair's_order": {"agree": 2, "disagree": 0, "too_close_to_tell": 1}, "mean_difference": 0.173, "mean_absolute_difference_as_percent_of_the_mean_size": 6.0, "mean_absolute_difference_in_changes_between_members_as_percent_of_their_mean_size": 54.5}, "RPBE against rev-vdW-DF2": {"on_each_member's_sign": {"agree": 3, "disagree": 0}, "on_each_pair's_order": {"agree": 2, "disagree": 0, "too_close_to_tell": 1}, "mean_difference": -0.28, "mean_absolute_difference_as_percent_of_the_mean_size": 9.7, "mean_absolute_difference_in_changes_between_members_as_percent_of_their_mean_size": 18.2}}}]}